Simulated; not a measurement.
{"formula": "KBiO2", "space_group": "C2/c", "property": "infrared spectrum", "method": {"name": "r²SCAN, from the harmonic vibrations at Γ and the Born charges", "program": "dft", "known_error": "In our tests of r²SCAN on 200 measured infrared and Raman lines of 41 crystals, half of the frequencies were within 1.6% and nine in ten within 7%, soft ones worst, but no intensity was compared with a measurement."}, "notes": ["By symmetry, the optical modes are 5Ag + 7Bg, seen in Raman spectra alone; and 4Au + 5Bu, seen in infrared spectra alone.", "Only a few kinds of bond are examined in naming a mode's motion, so it may also stretch others.", "The lines are at their harmonic, transverse frequencies. Stability away from Γ wasn't calculated. Intensities are areas, averaged over directions and for a mole of the formula as it's written. A relative one has the largest as 100, and is null where symmetry forbids the line. Brackets give the direction of the field that is absorbed. Only the main shares of the kinetic energy are given.", "The values leave out spin–orbit coupling."], "caution": "The crystal's structure or ground state is in some doubt; see the notes after the results.", "values": {"infrared_active_lines": 9, "strongest_line_cm-1": 228, "its_intensity_km_per_mol": 1092, "total_intensity_km_per_mol": 2348, "highest_polar_longitudinal_frequency_cm-1": 591, "lines": [{"frequency_cm-1": 66, "symmetry": "Bg", "relative_intensity": null, "raman_active": true, "kinetic_energy": "Bi 92%"}, {"frequency_cm-1": 111, "symmetry": "Bu (⊥ b)", "relative_intensity": 2, "raman_active": false, "kinetic_energy": "K 62%, Bi 20%, O 18%"}, {"frequency_cm-1": 121, "symmetry": "Ag", "relative_intensity": null, "raman_active": true, "kinetic_energy": "Bi 59%, K 30%"}, {"frequency_cm-1": 125, "symmetry": "Au (∥ b)", "relative_intensity": 4, "raman_active": false, "kinetic_energy": "K 86%"}, {"frequency_cm-1": 126, "symmetry": "Bg", "relative_intensity": null, "raman_active": true, "kinetic_energy": "K 82%, O 18%"}, {"frequency_cm-1": 135, "symmetry": "Ag", "relative_intensity": null, "raman_active": true, "kinetic_energy": "K 69%, Bi 30%"}, {"frequency_cm-1": 136, "symmetry": "Bg", "relative_intensity": null, "raman_active": true, "kinetic_energy": "Bi 85%"}, {"frequency_cm-1": 145, "symmetry": "Bu (⊥ b)", "relative_intensity": 8, "raman_active": false, "kinetic_energy": "K 79%"}, {"frequency_cm-1": 163, "symmetry": "Bg", "relative_intensity": null, "raman_active": true, "kinetic_energy": "K 80%"}, {"frequency_cm-1": 167, "symmetry": "Bu (⊥ b)", "relative_intensity": 10, "raman_active": false, "kinetic_energy": "O 72%, K 26%"}, {"frequency_cm-1": 176, "symmetry": "Bg", "relative_intensity": null, "raman_active": true, "kinetic_energy": "O 66%, K 30%"}, {"frequency_cm-1": 222, "symmetry": "Ag", "relative_intensity": null, "raman_active": true, "kinetic_energy": "O 92%"}, {"frequency_cm-1": 228, "symmetry": "Bu (⊥ b)", "relative_intensity": 100, "raman_active": false, "kinetic_energy": "O 89%", "motion": "stretches Bi–O"}, {"frequency_cm-1": 284, "symmetry": "Au (∥ b)", "relative_intensity": 6, "raman_active": false, "kinetic_energy": "O 95%"}, {"frequency_cm-1": 332, "symmetry": "Bg", "relative_intensity": null, "raman_active": true, "kinetic_energy": "O 96%", "motion": "stretches Bi–O"}, {"frequency_cm-1": 361, "symmetry": "Au (∥ b)", "relative_intensity": 3, "raman_active": false, "kinetic_energy": "O 99%", "motion": "stretches Bi–O"}, {"frequency_cm-1": 383, "symmetry": "Ag", "relative_intensity": null, "raman_active": true, "kinetic_energy": "O 100%", "motion": "stretches Bi–O"}, {"frequency_cm-1": 449, "symmetry": "Bu (⊥ b)", "relative_intensity": 56, "raman_active": false, "kinetic_energy": "O 91%", "motion": "stretches Bi–O"}, {"frequency_cm-1": 477, "symmetry": "Bg", "relative_intensity": null, "raman_active": true, "kinetic_energy": "O 95%", "motion": "stretches Bi–O"}, {"frequency_cm-1": 518, "symmetry": "Ag", "relative_intensity": null, "raman_active": true, "kinetic_energy": "O 96%", "motion": "stretches Bi–O"}, {"frequency_cm-1": 538, "symmetry": "Au (∥ b)", "relative_intensity": 27, "raman_active": false, "kinetic_energy": "O 94%", "motion": "stretches Bi–O"}]}, "structure": {"cell": {"a": 7.855, "b": 7.963, "c": 6.602, "beta": 132.21}, "sites": [["K", "4e", 0, 0.1195, 0.25], ["Bi", "4e", 0, 0.6449, 0.25], ["O", "8f", 0.2167, 0.1854, 0.7768]], "relaxed_in": "r²SCAN", "starting_structure": "a measured one from the Crystallography Open Database"}, "ground_state": {"method": "r²SCAN", "program": "dft", "energy_above_hull_meV_per_atom": 0, "magnetic_order": "none"}, "notes_on_the_results": {"notes": ["The Born charges, as means over directions and each element's atoms, are 1.24 for K, 3.04 for Bi and −2.14 for O. A line's dipole needn't follow from the mean Born charges, since their principal values run from 2.06 to 4.96 for Bi and from −3.44 to −1.00 for O.", "The remaining notes are on the crystal's structure and ground state.", "Its cell's c ends 11% longer than in the measured structure from which it began, which is beyond the usual error.", "Without spin–orbit coupling, a wide gap in r²SCAN of an oxide of Bi is typically within about 10% of the measured edge of absorption."]}, "run_times": {"this_property": ["r²SCAN DFPT Γ-point phonons, permittivity and Born charges with their ground state (8 atoms, 100 k-points, further k-points of its own for the field's response): 76 s on 4 vCPUs (Intel Xeon Platinum 8259CL)."]}}